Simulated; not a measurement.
{"formula": "MgTe", "space_group": "P6_3mc", "property": "relaxed structure and ground state", "method": {"name": "HSEsol", "program": "dft", "in_general": "The crystal is relaxed with density functional theory in a plane-wave PAW code, using HSEsol, a hybrid of PBEsol with a quarter of exact exchange at short range, with spin. DFT starts from a learned potential's guess (PET-MAD or PET-OMat) where that lies near the starting structure, and from the starting structure too where the guess goes far. A few collinear magnetic orders are tried wherever a moment survives, and the relaxation keeps the starting symmetry unless such an order lowers it. All this is at 0 K, for perfectly ordered crystals, without zero-point energy, spin–orbit coupling, a Hubbard U or long-range dispersion forces. Here r²SCAN relaxes each crystal first and searches its magnetic orders. HSEsol then relaxes it again on a coarser k-mesh, and its energy is corrected to the usual mesh by the change that r²SCAN shows between the two. In HSE06, where we tested it, that leaves an error of about 2 meV per atom in an insulator, and up to 20 in a metal. Where both functionals give a crystal no moments and a gap of over 0.15 eV, and r²SCAN shows that the coarser mesh displaces its structure, that is corrected in the same way.", "caveats": ["Spin–orbit coupling, which is left out, may narrow this gap. In our tests on 257 tellurides, pooled over methods from PBE and r²SCAN to hybrids and G₀W₀, it took 0.2 eV off the gap in the median, and up to 0.6.", "HSEsol keeps HSE06's screening length, which HSE06's authors chose partly by its agreement with 13 solids' measured band gaps, and this crystal may have been among them."]}, "structure": {"cell": {"a": 4.555, "c": 7.372}, "sites": [["Mg", "2b", "1/3", "2/3", 0], ["Te", "2b", "1/3", "2/3", 0.3777]], "relaxed_in": "HSEsol", "starting_structure": "a measured one from the Crystallography Open Database", "before_relaxation": {"space_group": "P6_3mc", "cell": {"a": 4.54, "c": 7.395}, "sites": [["Mg", "2b", "1/3", "2/3", 0], ["Te", "2b", "1/3", "2/3", 0.37]]}}, "values": {"volume_Å3_per_atom": 33.12, "density_g_per_cm3": 3.81, "formation_energy_eV_per_atom": -1.018, "band_gap_eV": 3.28, "least_direct_gap_eV": 3.28, "magnetic_order": "none"}, "measured": ["Measured at an unlisted temperature: a = 4.540 Å and c = 7.395 Å (Klemm and Wahl, Zeitschrift für anorganische und allgemeine Chemie 266, 289, 1951; COD 1538744). The relaxed volume is 0.3% larger. In the measured cell, the relaxed fractional coordinates put every atom within 0.03 Å of its measured place."], "notes_on_the_results": {"notes": ["Relaxed MgTe: space group P6_3mc, 4 atoms in the primitive cell, 33.12 Å³ per atom, 3.81 g/cm³", "Neighbours: Mg has 4 Te at 2.78 Å [MgTe₄ tetrahedron]. Te has 4 Mg at 2.78 Å.", "Formation energy: −1.018 eV per atom, from hcp Mg (space group P6_3/mmc) and trigonal Te (space group P3_121).", "Magnetism: no moments.", "r²SCAN had relaxed the crystal to 33.82 Å³ per atom.", "Band gap (HSEsol): 3.28 eV, direct, at Γ. Spin–orbit coupling, which is left out, may narrow this gap. In our tests on 257 tellurides, pooled over methods from PBE and r²SCAN to hybrids and G₀W₀, it took 0.2 eV off the gap in the median, and up to 0.6. On this structure r²SCAN's gap is 3.24 eV, and direct."]}, "run_times": {"this_calculation": ["r²SCAN single point, 4 runs (4 atoms): from 1 s (48 k-points) to 5 s (75 k-points, spin-polarised) on 4 vCPUs (AMD EPYC), summing to 12 s.", "r²SCAN relaxation (4 atoms, 75 k-points, 4 steps): 4 s on 4 vCPUs (AMD EPYC).", "HSEsol relaxation (4 atoms, 48 k-points, 4 steps): 20 s on 16 vCPUs (AMD EPYC).", "r²SCAN single point with band energies, 2 runs (4 atoms, 75 k-points): 2 s (bands at 3 k-points) and 5 s (bands at 60 k-points) on 4 vCPUs (AMD EPYC).", "HSEsol single point with band energies (4 atoms, 48 k-points, bands at 2 k-points): 21 s on 16 vCPUs (Intel Xeon).", "Together these used 12 vCPU-minutes."]}}